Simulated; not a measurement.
{"series": "A metal's adatom takes a ligand from the terrace and desorbs (the metal and its face: Ir on Ir(111); the element that it takes: F; the atoms of that element that it already has: 2; its other ligands, which are O atoms: 0)", "what_changes": "the atoms of that element on the cell's terrace", "about": "These values are gathered from the members' own records, and the series may have further members that aren't given here. A pair of members is compared in the methods that have both. The methods disagree on it if two put it in opposite orders, each by more than any stated margin, and it's otherwise too close to tell if one is within that margin. Signs are counted likewise. A percentage is null where the mean size is within the margin. Agreement between methods doesn't show that they're right.", "quantities": [{"quantity": "the barrier to the ligand's uptake, from the lowest earlier minimum, in eV", "methods_and_checks": ["Plane-wave PAW DFT on slabs in the DFT code, with no zero-point terms. A learned potential proposed the structures, r²SCAN+rVV10 converged them, and any other method is a single point on those. This sort of step hasn't been checked against measurements. In a related check of 14 measured bonds of H, O, Cl and I atoms to metals, r²SCAN+rVV10 overbound by a mean 12% (28% in the four with a halogen), where RPBE erred by 5%. RPBE has no dispersion term, so can put a state that dispersion binds, as it does a large adsorbed molecule, far too high. The methods' agreement is therefore also counted without it. Each member's path starts from just one arrangement. So a difference of several tenths of an eV, or as much as a barrier itself, may only reflect the side from which the ligand comes, or a missed path."], "members": [{"member": "1", "note": "Its own record lists a doubt.", "rev-vdW-DF2": 0.24, "RPBE": 0.28}, {"member": "4", "note": "Its own record lists a doubt. Its saddle is very loose, or another motion's. It counts from a form of the surface 0.19 eV below the prepared one. The barrier's saddle is that of the approach across the terrace, with the new bond's atoms still 3.0 Å apart. The barrier counts from before a move of 2.6 Å to the path's start, whose own saddle wasn't located. Its path ends 0.17 eV above the lowest adsorbed product found. ", "r²SCAN+rVV10": 0.34, "rev-vdW-DF2": 0.16}]}, {"quantity": "the reaction energy of the ligand's uptake, to the lowest adsorbed product found, in eV", "methods_and_checks": ["Plane-wave PAW DFT on slabs in the DFT code, with no zero-point terms. A learned potential proposed the structures, r²SCAN+rVV10 converged them, and any other method is a single point on those. This sort of step hasn't been checked against measurements. In a related check of 14 measured bonds of H, O, Cl and I atoms to metals, r²SCAN+rVV10 overbound by a mean 12% (28% in the four with a halogen), where RPBE erred by 5%. RPBE has no dispersion term, so can put a state that dispersion binds, as it does a large adsorbed molecule, far too high. The methods' agreement is therefore also counted without it."], "members": [{"member": "1", "note": "Its own record lists a doubt.", "r²SCAN+rVV10": -0.48, "rev-vdW-DF2": -0.31, "RPBE": -0.08}, {"member": "4", "note": "Its own record lists a doubt. It counts from a form of the surface 0.19 eV below the prepared one.", "r²SCAN+rVV10": -0.58, "rev-vdW-DF2": -0.57, "RPBE": -0.7}], "agreement": {"margin": 0.03, "all methods but RPBE": {"on_each_member's_sign": {"agree": 2, "disagree": 0}, "on_each_pair's_order": {"agree": 1, "disagree": 0}}, "all methods": {"on_each_member's_sign": {"agree": 2, "disagree": 0}, "on_each_pair's_order": {"agree": 1, "disagree": 0}}, "rev-vdW-DF2 against r²SCAN+rVV10": {"on_each_member's_sign": {"agree": 2, "disagree": 0}, "on_each_pair's_order": {"agree": 1, "disagree": 0}, "mean_difference": 0.09, "mean_absolute_difference_as_percent_of_the_mean_size": 17.0, "mean_absolute_difference_in_changes_between_members_as_percent_of_their_mean_size": 160.0}, "RPBE against r²SCAN+rVV10": {"on_each_member's_sign": {"agree": 2, "disagree": 0}, "on_each_pair's_order": {"agree": 1, "disagree": 0}, "mean_difference": 0.14, "mean_absolute_difference_as_percent_of_the_mean_size": 49.1, "mean_absolute_difference_in_changes_between_members_as_percent_of_their_mean_size": 520.0}}}, {"quantity": "the desorption energy of the lowest adsorbed product found, in eV", "methods_and_checks": ["Plane-wave PAW DFT on slabs in the DFT code, with no zero-point terms. A learned potential proposed the structures, r²SCAN+rVV10 converged them, and any other method is a single point on those. This sort of step hasn't been checked against measurements. In a related check of 14 measured bonds of H, O, Cl and I atoms to metals, r²SCAN+rVV10 overbound by a mean 12% (28% in the four with a halogen), where RPBE erred by 5%. RPBE has no dispersion term, so can put a state that dispersion binds, as it does a large adsorbed molecule, far too high. The methods' agreement is therefore also counted without it."], "members": [{"member": "1", "note": "Its own record lists a doubt.", "r²SCAN+rVV10": 4.32, "rev-vdW-DF2": 4.01, "RPBE": 2.73}, {"member": "4", "note": "Its own record lists a doubt.", "r²SCAN+rVV10": 4.41, "rev-vdW-DF2": 4.05, "RPBE": 2.65}], "agreement": {"margin": 0.03, "all methods but RPBE": {"on_each_member's_sign": {"agree": 2, "disagree": 0}, "on_each_pair's_order": {"agree": 1, "disagree": 0}}, "all methods": {"on_each_member's_sign": {"agree": 2, "disagree": 0}, "on_each_pair's_order": {"agree": 0, "disagree": 1}}, "rev-vdW-DF2 against r²SCAN+rVV10": {"on_each_member's_sign": {"agree": 2, "disagree": 0}, "on_each_pair's_order": {"agree": 1, "disagree": 0}, "mean_difference": -0.335, "mean_absolute_difference_as_percent_of_the_mean_size": 7.7, "mean_absolute_difference_in_changes_between_members_as_percent_of_their_mean_size": 55.6}, "RPBE against r²SCAN+rVV10": {"on_each_member's_sign": {"agree": 2, "disagree": 0}, "on_each_pair's_order": {"agree": 0, "disagree": 1}, "mean_difference": -1.68, "mean_absolute_difference_as_percent_of_the_mean_size": 38.4, "mean_absolute_difference_in_changes_between_members_as_percent_of_their_mean_size": 188.9}}}, {"quantity": "the reaction energy, to the product in the gas, in eV", "methods_and_checks": ["Plane-wave PAW DFT on slabs in the DFT code, with no zero-point terms. A learned potential proposed the structures, r²SCAN+rVV10 converged them, and any other method is a single point on those. This sort of step hasn't been checked against measurements. In a related check of 14 measured bonds of H, O, Cl and I atoms to metals, r²SCAN+rVV10 overbound by a mean 12% (28% in the four with a halogen), where RPBE erred by 5%. RPBE has no dispersion term, so can put a state that dispersion binds, as it does a large adsorbed molecule, far too high. The methods' agreement is therefore also counted without it."], "members": [{"member": "1", "note": "Its own record lists a doubt.", "r²SCAN+rVV10": 3.83, "rev-vdW-DF2": 3.71, "RPBE": 2.65}, {"member": "4", "note": "Its own record lists a doubt. It counts from a form of the surface 0.19 eV below the prepared one.", "r²SCAN+rVV10": 3.83, "rev-vdW-DF2": 3.48}]}]}